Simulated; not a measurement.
{"formula": "LaS2", "space_group": "P2_1/c", "property": "pair of antisites", "of": {"defect": "La and S on each other's sites", "ends_as": "another defect, in which an exchanged atom lies far from the site that it was given", "charge": 0}, "method": {"name": "r²SCAN supercell, relaxed in a fixed cell", "program": "dft", "known_error": "It wasn't checked against measurement; in our tests larger cells changed it by up to 0.52 eV, and may change it by more where the two atoms aren't neighbours or leave their sites."}, "notes": ["Two nearby atoms of unlike elements, from among La and S, were exchanged in a supercell of 72 atoms that repeats every 11.6 Å, and all atoms were relaxed in the fixed cell.", "Only the neutral defect was calculated, though in a crystal with a gap a charged one may cost less.", "An element's sites are numbered in the order in which the structure lists them."], "values": {"energy_to_exchange_two_nearby_atoms_eV": 6.81}, "structure": {"cell": {"a": 8.215, "b": 4.15, "c": 8.227, "beta": 90.09}, "sites": [["La", "4e", 0.2232, 0.2081, 0.3695], ["S", "4e", 0.1347, 0.7351, 0.1261], ["S", "4e", 0.4973, 0.65, 0.3954]], "relaxed_in": "r²SCAN", "starting_structure": "a calculated one from the Materials Project"}, "ground_state": {"method": "r²SCAN", "program": "dft", "energy_above_hull_meV_per_atom": 0, "magnetic_order": "none"}, "notes_on_the_results": {"notes": ["The cheapest pair that stays exchanged is La–S2 (4.66 Å), whose exchange takes 6.81 eV.", "The exchanged S ends 1.8 Å from the site that it was given, so the energy is that of what the swap turns into, and not of a plain pair of antisites. The distances that shorten by 0.4 Å or more, to under 3.6 Å, are 1 La–S from 3.38 to 2.78 Å, 1 La–S from 3.48 to 2.85 Å, 1 La–S from 4.59 to 2.89 Å, 1 La–S from 3.88 to 3.07 Å, 2 La–S from 4.15 to 3.11 Å, 1 S–S from 2.94 to 2.12 Å and 4 more, which may include new bonds. In all, 2 S and 4 La move by 0.7 to 1.8 Å.", "The crystal's gap in r²SCAN is 0.94 eV, and the swap leaves no level deep in it, and no free electrons or holes.", "A learned potential (PET-OMat) gave DFT its first guesses. It also pushed the atoms around this pair to look for other minima, and the lowest that it reached in that way led DFT to the form that counts. Also relaxed: La–S2 (4.75 Å), 0.04 eV higher; La–S2 (5.10 Å) from a pushed guess, 0.07 eV higher; La–S2 (5.10 Å) from its first guess, 0.35 eV higher; La–S2 (5.03 Å), 0.41 eV higher; La–S2 (5.24 Å) from a pushed guess, 0.42 eV higher; La–S2 (5.24 Å) from its first guess, 0.51 eV higher; La–S2 (4.66 Å) from its first guess, 0.81 eV higher. La–S2 (2.91 Å), La–S2 (3.06 Å), La–S2 (3.24 Å), La–S2 (3.18 Å), La–S1 (2.94 Å), La–S1 (2.89 Å), La–S1 (3.21 Å) and La–S1 (3.05 Å) don't count, since on relaxing one of the two atoms goes back to its own site. But the exchange of La–S2 (2.91 Å) then leaves another defect, with an atom of S 1.1 Å from the nearest S site. That takes only about 2.1 eV, on the relaxation's k-points and with no further check, so the crystal may disorder more easily than its swap suggests. Further pairs were relaxed only with that potential, which puts La–S1 (4.99 Å), La–S1 (5.03 Å), La–S1 (5.18 Å) and La–S1 (5.28 Å) higher, though it can misrank them, but can't rule out La–S1 (5.09 Å).", "The remaining notes are on the crystal's structure and ground state.", "At its size, the gap in r²SCAN is typically 20 to 40% too narrow, by our tests, and can be under half the real one."]}, "run_times": {"this_property": ["The learned potential PET-OMat, relaxations of a supercell with an antisite pair, 2 runs (72 atoms): 50 s (8 defect positions) and 98 s (10 defect positions) on 16 vCPUs (Intel Xeon).", "r²SCAN relaxation in a fixed cell, 20 runs (72 atoms, 8 k-points): from 67 s (6 steps) to 6.5 min (spin-polarised, 11 steps) on 16 vCPUs (AMD EPYC), summing to 63 min.", "r²SCAN single point, 36 runs: from 8 s (12 atoms, 216 k-points) to 2.4 min (72 atoms, 36 k-points) on 16 vCPUs (AMD EPYC), summing to 49 min.", "r²SCAN single point (12 atoms, 48 k-points): 9 s on 4 vCPUs (AMD EPYC).", "Together these used 30 vCPU-hours.", "Its runs, timed or not, include those on the perfect crystal."]}}